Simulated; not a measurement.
{"formula": "TaRuRhPt", "space_group": "Pmmm", "property": "optical response and colour of a metal", "method": {"name": "r²SCAN", "program": "dft", "known_error": "In our tests on 21 metals, its reflectance near 633 nm missed the measured one by 4 percentage points in the median, but by 19 to 28 in copper, TiN and AuAl₂, and in an earlier test by 38 in VN."}, "notes": ["The spectrum is that of independent particles, without local fields or spin–orbit coupling. The free electrons' damping isn't calculated, but taken as 0.1 eV. The transitions between bands are smeared by 0.1 eV, and their lifetimes, which would smooth peaks and dips, are left out.", "A reflectance is a flat surface's at normal incidence, and the colour is that of its mirror reflection in daylight. They and ε are means over polarisations. The film is free-standing and has that mean ε, and the sunlight is AM1.5G. The sphere is far smaller than the wavelength, and a value for a range is a mean over photon energy.", "The lowest plasmon is taken as the first energy at which ε₁ rises through zero with an ε₂ under 2, or under 5 if that zero is sharp. The strongest peak of energy loss can lie far higher. Over 8 eV ε₁ often grazes zero, so the plasmon can be many eV wide, and another zero could have counted. Its energy hasn't been tested against measurement."], "values": {"unscreened_plasma_energy_of_free_electrons_eV": 5.24, "least_unscreened_plasma_energy_over_polarisations_eV": 4.8, "polarisation_of_plasmon_and_onset": "along c", "lowest_plasmon_eV": 13.56, "interband_onset_eV": null, "reflectance_percent": {"450 nm": 62, "550 nm": 63, "633 nm": 61, "650 nm": 60}, "permittivity_at_633_nm": {"ε1": 22, "ε2": 44}, "interband_ε2": {"0.5 eV": 29, "0.75 eV": 28, "1 eV": 32, "1.25 eV": 32, "1.5 eV": 27, "2 eV": 45, "3 eV": 31, "5 eV": 12}, "colour_CIELAB": {"L*": 83, "a*": -1, "b*": 1, "C*": 1}, "sunlight_absorbed_by_an_opaque_piece_percent": 39, "daylight_through_a_10_nm_film_percent": 8, "width_of_hyperbolic_range_eV": 0.0, "absorption_of_a_small_sphere_in_water_um2_per_um3": {"400 to 700 nm": 6.7, "700 to 1350 nm": 3.3}, "mean_interband_ε2_from_800_to_2500_nm": 30}, "structure": {"cell": {"a": 3.814, "b": 3.881, "c": 3.983}, "sites": [["Ta", "1a", 0, 0, 0], ["Ru", "1f", 0.5, 0.5, 0], ["Rh", "1d", 0.5, 0, 0.5], ["Pt", "1g", 0, 0.5, 0.5]], "relaxed_in": "r²SCAN", "starting_structure": "a calculated one from the Alexandria database"}, "ground_state": {"method": "r²SCAN", "program": "dft", "energy_above_hull_meV_per_atom": 0, "magnetic_order": "none"}, "notes_on_the_results": {"notes": ["The free electrons' plasma energy is 5.24 eV (4.8 along a, 5.0 along b and 5.8 along c). The plasmon is given for light polarised along c, where the crystal conducts best. That polarisation's ε₁ first rises through zero at 1.41 eV, but with an ε₂ of 22 that is too damped to count as a plasmon. The lowest zero that is sharp, or has little loss, is the plasmon at 13.56 eV.", "Up to 8 eV, the mean ε₂ of the transitions between bands has local peaks of 32 at 1.1 eV and 46 at 2.1 eV. For light polarised along c, the ε₂ of the transitions between bands is already over 1 at 0.3 eV, the lowest energy that is looked at, so no onset is given. A clear window, in which it stays under 1 just above the plasmon, is looked for only where the plasmon lies under 5 eV.", "At 633 nm, depending on the polarisation, it reflects 64% along a, 63% along b and 56% along c, a contrast of 8 points.", "Between 0.5 and 5 eV, a small sphere of it in water absorbs with its most prominent peak at 1.51 eV, where its cross-section for each volume is 4.4 μm² per μm³ and ε is 4.1 + 20i for the polarisation that absorbs most. By 5 eV that cross-section has risen further, to 37. The sphere's plasmon needs ε₁ near −3.5 and a small ε₂.", "From 2.29 eV to 3.45 eV, ε₁ is negative for one polarisation and positive for another, and that is the widest of several such stretches. But to count as hyperbolic it has to be larger in size than ε₂ in both, and no such range is 0.05 eV wide. Within that stretch it comes nearest at 3.16 eV, where ε is −4.0 + 36i along a, −7.5 + 30i along b and 6.8 + 27i along c."]}, "run_times": {"this_property": ["r²SCAN single point with independent-particle optics (4 atoms, 1,024 k-points, 72 bands, k·p interpolation between the k-points): 65 s on 4 vCPUs (AMD EPYC)."]}}